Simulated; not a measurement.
{"formula": "C8H18S2Te", "space_group": "C2/c", "property": "spin–orbit splittings at the band edges", "method": {"name": "r²SCAN with spin–orbit coupling", "program": "dft", "known_error": "In our tests on 11 semiconductors with no atom heavier than tellurium, r²SCAN's split-off energies were typically 5% under the measured ones (in Carrier and Wei, arXiv:cond-mat/0403409), while its gaps are usually too narrow, and its spin splittings have had only one test against measurement (Sakano et al., arXiv:1205.3005)."}, "notes": ["The bands, and so the gap, were made self-consistent with spin–orbit coupling, with no atom moved.", "The crystal has an inversion, which with time reversal keeps every level twofold, so no band's spins are split.", "Coordinates of k are in the reciprocal axes of the conventional cell.", "The remaining notes are on the crystal's structure and ground state.", "In a crystal of molecules, the gap in r²SCAN+rVV10 was typically 35 to 45% narrower than by G₀W₀ in our tests."], "structure": {"cell": {"a": 15.716, "b": 9.98, "c": 8.883, "beta": 123.76}, "sites": [["C", "8f", 0.1247, 0.1559, 0.4872], ["C", "8f", 0.1312, 0.2368, 0.6391], ["C", "8f", 0.1599, 0.1467, 0.7987], ["C", "8f", 0.2063, 0.3518, 0.6961], ["H", "8f", 0.0705, 0.073, 0.4444], ["H", "8f", 0.1023, 0.2184, 0.3696], ["H", "8f", 0.1092, 0.06, 0.7552], ["H", "8f", 0.1559, 0.2002, 0.9015], ["H", "8f", 0.2001, 0.1135, 0.5372], ["H", "8f", 0.1871, 0.4132, 0.5798], ["H", "8f", 0.2066, 0.4155, 0.7963], ["H", "8f", 0.2385, 0.1112, 0.8606], ["H", "8f", 0.2163, 0.1879, 0.2427], ["Te", "4e", 0, 0.55, 0.25], ["S", "8f", 0.0024, 0.2999, 0.9644]], "relaxed_in": "r²SCAN+rVV10", "starting_structure": "a measured one from the Crystallography Open Database"}, "values": {"r²SCAN_gap_without_the_coupling_eV": 2.93, "r²SCAN_gap_with_the_coupling_eV": 2.91, "valence_top_at": "Γ", "conduction_bottom_at": "zone-boundary point k = (1, 0, 0)", "valence_spin_splitting_meV": 0, "valence_spin_splitting_coefficient_α_eV_Å": 0, "conduction_spin_splitting_meV": 0, "conduction_spin_splitting_coefficient_α_eV_Å": 0}, "ground_state": {"method": "r²SCAN+rVV10", "program": "dft", "energy_above_hull_meV_per_atom": 34, "magnetic_order": "none"}, "notes_on_the_results": {"notes": ["Without the coupling, neither edge is a threefold level that lies clear of the other bands, so no split-off energy is given.", "The remaining notes are on the crystal's structure and ground state.", "Its volume ends 6% smaller than in the measured structure from which it began. The calculation leaves out thermal and zero-point expansion."]}, "run_times": {"this_property": ["r²SCAN single point, 2 runs (58 atoms): 6 s (24 k-points) and 12 s (72 k-points) on 16 vCPUs (AMD EPYC).", "r²SCAN single point with band energies, 3 runs (58 atoms, 24 k-points): from 9 s (bands at 21 k-points) to 14 s (bands at 10 k-points) on 16 vCPUs, summing to 36 s.", "r²SCAN+SOC single point with band energies (58 atoms, 24 k-points, with a search for the band edges over many further k-points): 15 s on 16 vCPUs (AMD EPYC).", "Together these used 18 vCPU-minutes."]}}